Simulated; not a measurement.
{"material": "amorphous Hf₀.₆Ca₀.₄O₁.₃₇N₀.₁₅ on 4H-SiC", "family": "amorphous insulators on GaN and silicon carbide", "design": {"channel": "4H-SiC", "host": "Hf", "guest": "Ca", "share": 0.4, "nitrogen": 0.1}, "what": "one cell of amorphous Hf₀.₆Ca₀.₄O₁.₃₇N₀.₁₅", "formula": "Ca16Hf24N6O55", "method": "Quenched from the melt with the learned potential PET-MAD, which also gave the vibrations, and relaxed with its cell in r²SCAN (our DFT code). The gap with vibrations is from one snapshot, so its difference from the gap at rest is noisy. A gap is at Γ. It passes over one filled level for every 20 anions, and up to as many empty ones that are spread over fewer than ten atoms. The optical permittivity is from r²SCAN in VASP.", "check_against_measurements": {"summary": "Barriers for holes were compared with 18 photoemission values from three groups, mostly of simple oxides on GaN. A change of insulator within one group's values was 0.63 eV off, against 1.03 eV for predicting no change, but among the metal oxides alone it was hardly better than predicting no change. Barriers for electrons failed the same check (1.6 eV off, no better than no change), and oxynitrides, the interface's own dipole and the other properties are unchecked.", "properties": {"barrier for holes": {"bar": "missed, with an error in a change of 0.63 eV, where 0.5 was allowed and predicting no change gives 1.03", "least_change_taken_as_resolved": "0.65 eV"}}, "failed": {"barrier for electrons": "an error in a change of 1.63 eV, against a bar of 0.50 and 1.60 for predicting no change"}}, "known_limit": "Against 12 measured cases on GaN and SiC, ten of this method's conduction edges were within about 0.8 eV, as often high as low. MgO's was about 3 eV too low, and that of an oxide of Al and Ti 1.5 eV too high. So a change in the barrier for electrons between insulators was no better than predicting none.", "caveats": ["By our own rule, a cell is partly crystallised if its cations' strongest Bragg peak is over half a perfect crystal's. Glassy ones have 0.15 to 0.4 of it, and some lie between.", "The hybrid's gaps of these glasses can miss those of real films by about 2 eV either way. Silica's is 9.9 eV against a measured 8.9 (Afanas'ev and Stesmans, 2000), and MgO's barriers on GaN are 2.3 eV for holes and 0.1 for electrons, against a measured 1.2 and 2.8 (Supardan and colleagues, 2019)."], "quench_ps": 13.8, "partly_crystallised": false, "density_g_cm3": 6.51, "optical_permittivity_zz": 3.767, "gap_ev": {"r2scan": 3.547, "hse06": 4.405, "dielectric_dependent_pbe0": 5.265, "dielectric_dependent_pbe0_with_vibrations": 5.236}, "cations": {"Ca": {"anions_around": 5.688, "median_bond_angstrom": 2.376}, "Hf": {"anions_around": 5.542, "median_bond_angstrom": 2.082}}, "largest_force_left_ev_angstrom": 0.033, "structure_from_learned_potential": {"lattice_angstrom": [[11.452, 0.0, 0.0], [0.0, 11.452, 0.0], [0.0, 0.0, 11.452]], "sites_fractional": [["O", 0.8076, 0.4478, 0.0808], ["O", 0.8789, 0.9808, 0.8713], ["Hf", 0.2882, 0.5764, 0.8116], ["O", 0.7197, 0.2059, 0.8808], ["Hf", 0.4392, 0.4986, 0.0985], ["Hf", 0.6606, 0.9372, 0.4842], ["N", 0.7954, 0.4856, 0.4681], ["Hf", 0.475, 0.2906, 0.3231], ["O", 0.6733, 0.7614, 0.0962], ["O", 0.7279, 0.4307, 0.8421], ["Ca", 0.1434, 0.1236, 0.0106], ["O", 0.5945, 0.7667, 0.4821], ["Hf", 0.1586, 0.8448, 0.72], ["O", 0.1105, 0.9613, 0.1237], ["O", 0.8342, 0.7124, 0.6361], ["Ca", 0.9661, 0.8353, 0.9996], ["Ca", 0.8811, 0.316, 0.211], ["Hf", 0.202, 0.4035, 0.3048], ["O", 0.5004, 0.3317, 0.025], ["Ca", 0.3913, 0.3788, 0.612], ["O", 0.3235, 0.1219, 0.0843], ["Hf", 0.6883, 0.113, 0.2461], ["Hf", 0.6781, 0.3522, 0.0015], ["Ca", 0.4536, 0.8019, 0.6507], ["O", 0.6781, 0.119, 0.4792], ["O", 0.6618, 0.9353, 0.3008], ["O", 0.3027, 0.5112, 0.3907], ["O", 0.6853, 0.292, 0.6508], ["O", 0.3033, 0.7448, 0.7758], ["N", 0.9666, 0.866, 0.2931], ["Hf", 0.8184, 0.2869, 0.7622], ["N", 0.8316, 0.9786, 0.1238], ["O", 0.5246, 0.35, 0.477], ["Ca", 0.3989, 0.9826, 0.1965], ["N", 0.1581, 0.995, 0.8415], ["O", 0.8496, 0.1239, 0.3179], ["O", 0.8764, 0.1445, 0.6615], ["O", 0.2644, 0.9248, 0.3254], ["O", 0.0972, 0.7016, 0.624], ["N", 0.728, 0.2093, 0.1016], ["Hf", 0.2072, 0.6089, 0.5139], ["Hf", 0.5147, 0.7333, 0.021], ["Ca", 0.952, 0.5983, 0.3008], ["Ca", 0.747, 0.8365, 0.7766], ["O", 0.0465, 0.4374, 0.2205], ["O", 0.6067, 0.9395, 0.6521], ["O", 0.8838, 0.691, 0.1406], ["Hf", 0.7252, 0.6471, 0.5242], ["O", 0.0259, 0.9393, 0.6368], ["Hf", 0.9798, 0.0318, 0.2288], ["Hf", 0.139, 0.8226, 0.2609], ["O", 0.1129, 0.6932, 0.3824], ["O", 0.977, 0.1715, 0.1051], ["O", 0.0805, 0.7664, 0.8588], ["O", 0.4218, 0.8724, 0.0367], ["O", 0.297, 0.2615, 0.351], ["O", 0.5706, 0.725, 0.84], ["O", 0.2361, 0.493, 0.6552], ["Hf", 0.6992, 0.3208, 0.4784], ["Ca", 0.5691, 0.1307, 0.6812], ["O", 0.5103, 0.1295, 0.2621], ["O", 0.2771, 0.4334, 0.1475], ["O", 0.0497, 0.0806, 0.4026], ["Ca", 0.9759, 0.6221, 0.7726], ["O", 0.0879, 0.463, 0.4491], ["O", 0.8309, 0.6859, 0.8939], ["Hf", 0.9446, 0.4208, 0.5306], ["O", 0.8841, 0.2745, 0.4745], ["Ca", 0.4602, 0.6323, 0.3691], ["Hf", 0.7954, 0.8289, 0.2293], ["O", 0.1315, 0.1715, 0.6746], ["Hf", 0.7657, 0.6155, 0.0342], ["O", 0.2887, 0.9502, 0.6387], ["O", 0.3779, 0.1831, 0.6153], ["O", 0.4424, 0.0955, 0.8347], ["Hf", 0.4021, 0.2009, 0.9629], ["O", 0.1491, 0.7256, 0.1195], ["N", 0.5964, 0.5434, 0.0011], ["Ca", 0.2396, 0.0743, 0.4615], ["O", 0.8006, 0.7151, 0.3736], ["Hf", 0.8421, 0.1132, 1.0], ["O", 0.4374, 0.4776, 0.7868], ["O", 0.3498, 0.6968, 0.5224], ["O", 0.4981, 0.4419, 0.251], ["O", 0.2605, 0.2425, 0.8763], ["O", 0.3525, 0.6124, 0.9759], ["Hf", 0.0065, 0.0622, 0.7633], ["Ca", 0.2403, 0.831, 0.9774], ["Hf", 0.2832, 0.0979, 0.7383], ["Ca", 0.1364, 0.5422, 0.0651], ["O", 0.6103, 0.5746, 0.6358], ["Ca", 0.1156, 0.3408, 0.7797], ["O", 0.826, 0.9362, 0.5085], ["O", 0.9424, 0.4152, 0.7041], ["O", 0.9605, 0.2122, 0.8687], ["O", 0.1374, 0.5143, 0.8732], ["Hf", 0.5932, 0.5504, 0.8064], ["Ca", 0.9674, 0.8017, 0.5], ["O", 0.457, 0.6587, 0.1738], ["Hf", 0.8996, 0.0955, 0.4904], ["O", 0.6707, 0.2846, 0.3111]]}, "structure_after_r2scan": {"lattice_angstrom": [[11.399, 0.059, 0.052], [0.059, 11.319, 0.028], [0.052, 0.028, 11.643]], "sites_fractional": [["O", 0.809, 0.4469, 0.0778], ["O", 0.8781, 0.9787, 0.8754], ["Hf", 0.2815, 0.5739, 0.8118], ["O", 0.721, 0.2077, 0.8885], ["Hf", 0.4332, 0.4978, 0.0954], ["Hf", 0.6601, 0.939, 0.4835], ["N", 0.787, 0.482, 0.4779], ["Hf", 0.4814, 0.286, 0.324], ["O", 0.6767, 0.7642, 0.1051], ["O", 0.7227, 0.432, 0.8415], ["Ca", 0.1425, 0.1253, 0.0055], ["O", 0.5932, 0.7642, 0.4743], ["Hf", 0.1602, 0.8454, 0.7152], ["O", 0.1236, 0.9686, 0.1316], ["O", 0.8374, 0.7148, 0.6351], ["Ca", 0.9657, 0.8305, 0.9979], ["Ca", 0.8778, 0.3194, 0.2137], ["Hf", 0.2028, 0.3978, 0.305], ["O", 0.4977, 0.3367, 0.0091], ["Ca", 0.393, 0.3825, 0.6101], ["O", 0.3225, 0.1329, 0.0721], ["Hf", 0.694, 0.1087, 0.2471], ["Hf", 0.677, 0.3527, 0.0025], ["Ca", 0.4637, 0.7852, 0.6494], ["O", 0.6358, 0.1154, 0.4799], ["O", 0.6695, 0.9322, 0.3043], ["O", 0.3027, 0.504, 0.3917], ["O", 0.6767, 0.2864, 0.6544], ["O", 0.3028, 0.7427, 0.7728], ["N", 0.9746, 0.8685, 0.2943], ["Hf", 0.8116, 0.2851, 0.7627], ["N", 0.8358, 0.981, 0.1294], ["O", 0.5257, 0.3664, 0.4719], ["Ca", 0.3875, 0.9948, 0.1888], ["N", 0.1571, 0.9947, 0.8371], ["O", 0.8523, 0.1168, 0.3311], ["O", 0.8718, 0.1422, 0.6641], ["O", 0.2742, 0.9188, 0.3263], ["O", 0.0972, 0.7038, 0.6206], ["N", 0.7296, 0.2113, 0.1056], ["Hf", 0.2063, 0.6046, 0.5138], ["Hf", 0.5212, 0.7377, 0.0311], ["Ca", 0.9631, 0.6005, 0.3031], ["Ca", 0.7439, 0.8361, 0.7788], ["O", 0.0454, 0.4339, 0.2241], ["O", 0.6118, 0.928, 0.6518], ["O", 0.8873, 0.6881, 0.144], ["Hf", 0.7259, 0.6501, 0.5271], ["O", 0.026, 0.9492, 0.6275], ["Hf", 0.9864, 0.0367, 0.2321], ["Hf", 0.1466, 0.8231, 0.2579], ["O", 0.1211, 0.6949, 0.3817], ["O", 0.9783, 0.1749, 0.1068], ["O", 0.08, 0.7666, 0.8531], ["O", 0.4182, 0.8735, 0.0417], ["O", 0.3024, 0.255, 0.3462], ["O", 0.5691, 0.7317, 0.8545], ["O", 0.2298, 0.489, 0.6569], ["Hf", 0.6946, 0.3172, 0.484], ["Ca", 0.5613, 0.1216, 0.6717], ["O", 0.5154, 0.1285, 0.2508], ["O", 0.2732, 0.4333, 0.1507], ["O", 0.0664, 0.089, 0.3955], ["Ca", 0.9734, 0.6234, 0.7706], ["O", 0.0818, 0.4649, 0.4484], ["O", 0.8345, 0.6887, 0.9001], ["Hf", 0.9402, 0.4188, 0.5333], ["O", 0.8836, 0.2694, 0.4819], ["Ca", 0.4588, 0.632, 0.3678], ["Hf", 0.8026, 0.8288, 0.2341], ["O", 0.1239, 0.173, 0.6717], ["Hf", 0.7689, 0.6164, 0.0382], ["O", 0.2888, 0.9504, 0.6351], ["O", 0.3737, 0.1851, 0.6089], ["O", 0.4391, 0.0938, 0.8261], ["Hf", 0.401, 0.2054, 0.9487], ["O", 0.1446, 0.7259, 0.1169], ["N", 0.597, 0.5485, 0.0056], ["Ca", 0.2528, 0.0709, 0.4595], ["O", 0.8121, 0.7157, 0.3811], ["Hf", 0.8438, 0.1149, 0.0054], ["O", 0.4355, 0.4809, 0.7844], ["O", 0.3531, 0.6849, 0.5257], ["O", 0.5011, 0.4285, 0.2374], ["O", 0.2579, 0.2458, 0.8662], ["O", 0.3401, 0.6064, 0.9746], ["Hf", 0.0016, 0.0618, 0.766], ["Ca", 0.2442, 0.8226, 0.9719], ["Hf", 0.2788, 0.0998, 0.7326], ["Ca", 0.1308, 0.5384, 0.0639], ["O", 0.6098, 0.6045, 0.6528], ["Ca", 0.1098, 0.3427, 0.7761], ["O", 0.8272, 0.9467, 0.5038], ["O", 0.935, 0.4145, 0.7033], ["O", 0.96, 0.2114, 0.8683], ["O", 0.1293, 0.5128, 0.8736], ["Hf", 0.5893, 0.5553, 0.8155], ["Ca", 0.9675, 0.803, 0.4982], ["O", 0.4513, 0.6552, 0.1734], ["Hf", 0.9249, 0.0919, 0.4976], ["O", 0.6767, 0.2787, 0.3185]]}, "run_times": ["r²SCAN and HSE06 on the channel's crystal in our DFT code (8 atoms): 8 s on 16 vCPUs (Intel Xeon).", "melt, quench and vibrations of the glass with PET-MAD, 6 runs (101 atoms): 1,464 to 1,918 s each on 4 vCPUs (AMD EPYC).", "r²SCAN relaxation of the glass in our DFT code, 6 runs (101 atoms): 268 to 666 s each on 16 vCPUs (Intel Xeon).", "levels of the glass in our DFT code, once with HSE06 and twice with dielectric-dependent PBE0, 6 runs (101 atoms): 669 to 1,122 s each on 16 vCPUs (Intel Xeon).", "melt and quench of the insulator on the channel with PET-MAD, 10 runs (280 atoms): 559 to 4,342 s each on 16 vCPUs (AMD EPYC, Intel Xeon).", "r²SCAN relaxation of the stack in our DFT code, 10 runs (376 atoms): 267 to 807 s each on 16 vCPUs (Intel Xeon)."]}